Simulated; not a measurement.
{"formula": "Sn", "space_group": "Fd-3m", "property": "the elastic constants, and the bulk, shear and Young's moduli", "method": {"name": "small strains, starting from the crystal as relaxed in AM05", "program": "VASP 6.6.1", "run_in": "AM05", "as_run": ["VASP strained the relaxed crystal, in AM05."], "in_general": "The cell is strained slightly along each independent direction, its atoms are relaxed, and the elastic constants are read from the stresses, in the ground state's own method and magnetic order. The moduli are Hill's means for a dense polycrystal at 0 K. They say how a perfect crystal gives at first, and nothing of when it yields or breaks. Our DFT code, VASP or ABINIT gives the forces and stresses, and our own scripts fit the constants to them. Outside our DFT code they also relax the atoms, and they correct VASP's stress for its cutoff."}, "notes": ["VASP strained the relaxed crystal, in AM05."], "structure": {"origin_choice": 2, "cell": {"a": 6.556}, "sites": [["Sn", "8a", 0.125, 0.125, 0.125]], "relaxed_in": "AM05", "starting_structure": "a measured one from the Crystallography Open Database"}, "values": {"bulk_modulus_in_GPa": 40, "shear_modulus_in_GPa": 23, "Young's_modulus_in_GPa": 58}, "notes_on_the_results": {"notes": ["Elastic constants in GPa (atoms relaxed under strains of about 2%): C₁₁ = 61.3, C₁₂ = 29.0, C₄₄ = 29.1.", "A polycrystal, by Hill's mean: bulk modulus 39.7 GPa, shear modulus 23.0 GPa, Young's modulus 57.8 GPa, Poisson's ratio 0.26."]}, "run_times": {"this_calculation": ["The learned potential PET-OMat, finite-difference Hessian to precondition DFT's relaxation, 2 runs (2 atoms): 10 to 11 s each on 4 vCPUs (AMD EPYC).", "VASP, AM05 relaxation in a fixed cell for the elastic constants, 2 runs (2 atoms, 18×18×18 k-mesh, 3 steps): 2.8 to 4.3 min each on 16 vCPUs.", "Together these used 1.9 vCPU-hours."]}}